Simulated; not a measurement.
{"formula": "CrRh", "space_group": "Pmma", "property": "magnetic ground state among collinear orders", "method": {"name": "r²SCAN", "program": "dft", "known_error": "On metals of V to Ni other than oxides and halides in our tests, it told rightly whether a magnet has a net moment or is an antiferromagnet in 82 of 96, made strong magnets' net moments 14% too large on average, and gave moments to 13 of 22 that have no magnetic order. Its competing phases and elements may have used one too. Put on one zero, their energies agreed within 0.13 meV per atom in nine of ten, but about one magnetic run in fifty ended in another state."}, "notes": ["The moments are spins alone, and a site's is that within a sphere whose radius is about 0.4 of its atom's shortest bond.", "r²SCAN can give a metal moments that are too large, or that the real one lacks, and can choose the wrong order.", "r²SCAN's large moments on Cr made several metals' volumes over 5% too large in our tests."], "caution": "Some of these results are doubtful; see the notes after them.", "structure": {"cell": {"a": 4.297, "b": 2.736, "c": 4.591}, "sites": [["Cr", "2e", 0.25, 0, 0.1794], ["Rh", "2f", 0.25, 0.5, 0.6856]], "relaxed_in": "r²SCAN", "starting_structure": "a calculated one from the Alexandria database"}, "values": {"magnetic_order": "antiferromagnetic", "kind_of_order_is_decided_in_this_method": true, "net_moment_μB_per_formula_unit": 0.0, "site_moments_μB": {"Cr": [2.76, -2.76]}, "list_of_orders": [{"order": "the ground state's order (spins opposed in half of the Cr–Cr pairs at 2.71 Å, all at 2.74 Å and half at 3.64 Å)", "energy_meV_per_magnetic_atom": -372}, {"order": "spins opposed in all of the Cr–Cr pairs at 2.71 Å, all at 2.74 Å and none at 3.64 Å", "energy_meV_per_magnetic_atom": -361}, {"order": "spins opposed in all of the Cr–Cr pairs at 2.71 Å, all at 2.74 Å and all at 3.64 Å", "energy_meV_per_magnetic_atom": -252}, {"order": "spins opposed in all of the Cr–Cr pairs at 2.71 Å, none at 2.74 Å and all at 3.64 Å", "energy_meV_per_magnetic_atom": -237}, {"order": "parallel spins", "energy_meV_per_magnetic_atom": 0}]}, "ground_state": {"method": "r²SCAN", "program": "dft", "energy_above_hull_meV_per_atom": 0}, "notes_on_the_results": {"notes": ["By their coarse meshes of k-points, the list's energies can be several meV off.", "Spins are opposed in half of the Cr–Cr pairs at 2.71 Å and in all at 2.74 Å. The spins form alternating (111) layers, 2.1 Å apart.", "This is the lowest state found from 29 collinear starts. The list's distances and energies, per Cr, are from rougher runs with fewer k-points, on one structure close to the final one. With the two compared states relaxed and with the full k-points, this state lies 241 meV per Cr below parallel spins. The list leaves out further states, from −232 up.", "Parallel spins gain 223 meV per Cr over the state without moments, to which they first led, when they are relaxed from the opposed order's symmetrised structure and larger moments. That shifts atoms by up to 0.41 Å, and the gain includes any tilts or other moves that come with it. The comparison of the orders is with that state.", "In its magnetic order, a distortion strains the crystal by up to 0.7% and shifts atoms by up to 0.04 Å, which is averaged out in the structure that is given."]}}